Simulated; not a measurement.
{"formula": "Cs2YScSe4", "space_group": "P-3m1", "property": "orbital make-up of the electronic states", "method": {"name": "r²SCAN+rVV10, with Löwdin's projections of the states", "program": "our DFT code", "known_error": "In our tests on 61 crystals, our DFT code and VASP agreed within 0.05 eV on a centre and 1 point on a share nine times in ten, but another choice of orbitals often changes a share by 10 to 60% of itself, and typically moves a centre by 0.1 eV, or by 0.3 for an early metal's d and 0.7 for a metal's p."}, "notes": ["Our DFT code projects the states on free atoms' orbitals, made orthogonal by Löwdin's method, and our own script averages over energy, so counts and shares are approximate.", "A shell's centre is the mean energy of the middle 80% of its filled states, over all its element's atoms, and its marks are the means around their 10% and 90% points. Its count includes its share of the bonds, so a formally empty shell has one too.", "Energies are from the valence-band top, and states are counted down to −17 eV. A shell may have gaps between its marks, so its centre is a mean and needn't be a level. Weight in a distant band can pull a mark far out, and the centre too.", "The shares of the highest filled and the lowest empty state are means over any states that are degenerate with them. Those within 0.3 eV can differ, since a flatter band nearby can outweigh that state.", "The rest of the states lies in shells that aren't named, such as most elements' outer s, or in no orbital, as between the atoms. Most metals' empty p shells aren't projected on, so their neighbours' counts and shares take in part of that weight.", "The empty d shell of Cs isn't projected on, so the other atoms' shares take in part of that weight.", "The d shells of Y and Sc are wide enough to take in part of the neighbours' states, so their weight in the filled states can be too high.", "These states are calculated without spin–orbit coupling, which would split Cs 5p and Se 4p.", "The remaining notes are on the crystal's structure and ground state.", "The gap in r²SCAN+rVV10 is typically 20 to 30% too narrow, by our tests."], "structure": {"cell": {"a": 4.116, "c": 16.515}, "sites": [["Cs", "2d", "1/3", "2/3", 0.2547], ["Y", "1a", 0, 0, 0], ["Sc", "1b", 0, 0, 0.5], ["Se", "2d", "1/3", "2/3", 0.5865], ["Se", "2d", "1/3", "2/3", 0.9034]], "relaxed_in": "r²SCAN+rVV10", "starting_structure": "a calculated one from the Open Quantum Materials Database"}, "values": {"filled_shells": {"Cs 5p": {"electrons_per_atom": 6.0, "centre_eV": -8.44, "lower_mark_eV": -9.0, "upper_mark_eV": -8.1}, "Y 4d": {"electrons_per_atom": 1.8, "centre_eV": null, "lower_mark_eV": null, "upper_mark_eV": -1.2}, "Sc 3d": {"electrons_per_atom": 1.5, "centre_eV": null, "lower_mark_eV": null, "upper_mark_eV": -0.9}, "Se 4p": {"electrons_per_atom": 4.9, "centre_eV": -1.61, "lower_mark_eV": -2.8, "upper_mark_eV": -0.6}}, "shares_within_0.3_eV_of_the_valence_band_top_percent": {"Se 4p": 93, "Sc 3d": 1, "Y 4d": 1, "the rest": 4}, "shares_within_0.3_eV_of_the_conduction_band_bottom_percent": {"Sc 3d": 68, "Y 4d": 7, "Se 4p": 5, "the rest": 20}, "shares_of_the_highest_filled_state_percent": {"Se 4p": 98, "the rest": 2}, "shares_of_the_lowest_empty_state_percent": {"Sc 3d": 54, "Y 4d": 17, "Se 4p": 3, "the rest": 26}}, "ground_state": {"method": "r²SCAN+rVV10", "program": "our DFT code", "energy_above_hull_meV_per_atom": 8, "magnetic_order": "none"}, "notes_on_the_results": {"notes": ["Part of Y 4d lies far down, among the s bands, which pull its lower mark down to −10.8 eV, and can pull its centre too, which comes out at −2.66 eV, so neither is given as a value.", "Part of Sc 3d lies far down, among the s bands, which pull its lower mark down to −7.4 eV, and can pull its centre too, which comes out at −1.85 eV, so neither is given as a value.", "The highest energy at which Cs 5p holds most of the states is −7.97 eV, and the next band begins 4.55 eV above that."]}, "run_times": {"this_property": ["Our DFT code, r²SCAN+rVV10 single point with density of states (8 atoms, 147 k-points, 1,024-point k-mesh for the density of states): 19 s on 16 vCPUs (Intel Xeon)."]}}